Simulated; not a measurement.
{"fragment": "N", "formula": "N", "face": "Mo(110)", "about": "Part of a network of reactions for the thermal atomic layer deposition of Mo on itself. The slab was cut from the crystal at rev-vdW-DF2's lattice (a = 3.149 Å), and is 6.7 Å thick, with its lowest 50% of atoms held. In rev-vdW-DF2's tests of this slab with Cl, CO and an adatom, a finer k-mesh than the energies' moved an energy of adsorption by up to 0.03 eV (1.5%), a wider cell (where the site was the same) by 0.02 eV (0.8%), and more held layers by 0.02 eV (0.9%), where the percentages are of those energies' mean size. ", "method": "Plane-wave PAW DFT. rev-vdW-DF2 made the structures and vibrations, from starts that learned potentials proposed, and r²SCAN+rVV10, optB88-vdW and RPBE are single points on those structures. optB88-vdW is close kin to rev-vdW-DF2, so their agreement shows little, and RPBE has no dispersion, so it binds large fragments too weakly. A star marks what is adsorbed. Each fragment is alone in its cell on a clean face, where a film that grows is crowded and rough. Energies are electronic, with no zero-point energy unless they say so. The slab is Mo64, with its lowest 32 atoms held, in a cell of 1.12 nm² by 20 Å, with a dipole correction. Its k-mesh is 2×2 shifted for structures and 3×3 for energies, which are extrapolated from a Gaussian smearing of 0.2 eV. Each energy had a search for lower electronic states. rev-vdW-DF2's also tested for a magnet, and the other methods have spin only where it found one. Free molecules and solids were relaxed in rev-vdW-DF2 too, in cells and meshes of their own, and each method has one cutoff for them and the slab. Atoms count as bonded within 1.22 times the sum of their covalent radii plus 0.1 Å, and hollows of different stacking aren't told apart. Wavenumbers are with the slab held still, so by the reduced mass the stretch of a bond to one of its atoms is too low, by up to about half where that atom is much the lighter.", "search": "The learned potential PET-MAD relaxed 32 starts, which were made by docking it at random sites. Another learned potential relaxed 48 more starts. DFT relaxed 2 of the proposed structures.", "known_errors": ["Against 9 binding energies of H, O and small molecules on Ru, Rh and Ir, derived from measurements, the mean absolute error was 0.33 eV (29% of the mean size) in rev-vdW-DF2, 0.49 (43%) in r²SCAN+rVV10, 0.33 (29%) in optB88-vdW and 0.29 (25%) in RPBE. In rev-vdW-DF2, all of them were too strong. RPBE's error is mostly that of NH₃ and two alkanes, which it binds too weakly or not at all. In rev-vdW-DF2, 7 differences between them of over 0.2 eV (0.61 on average) were 25% off, and 100% had the right sign. So rev-vdW-DF2 missed our pass mark (0.2 eV and 25%, with differences under 50% off and 85% right in sign). Trends between faces are barely tested. No measured case had a halogen, a precursor or a large ligand, or was on Mo or a compound.", "A random 75 early fragments were searched again, about three times as hard and from another seed. In rev-vdW-DF2 that found a state over 0.1 eV lower (3% of a mean formation energy) in 6 of them, by at most 0.8 eV. The larger ones among them had had about 50 to 65 starts on PET-MAD, where later ones have 112."], "formation_energy_eV": {"reaction": "NH3(g) → N* + 1.5 H2(g)", "rev-vdW-DF2": -0.95, "r²SCAN+rVV10": -0.95, "optB88-vdW": -1.01, "RPBE": -0.59, "range": "0.42 eV, 48% of their mean size (0.06 eV without RPBE)", "signs": "agree"}, "in_rev-vdW-DF2": {"bonded": "N to 3 Mo", "bonds_to_the_slab_Å": {"N1–Mo(s)": [1.95, 1.95, 2.11]}, "bader_charge_e": -1.21, "work_function_eV": {"clean": 4.84, "with_it": 4.91}, "d_band_centre_of_the_bonded_atoms_when_clean_eV": -0.21, "largest_move_of_a_slab_atom_Å": 0.14, "wavenumbers_cm-1": "252 475 553", "poses_and_their_eV_above_it_on_the_structures_mesh": [["N to 3 Mo", 0.0], ["N to 4 Mo", 0.01]], "structure_Å": "N1 0.00 0.00 1.14; Mo(s) 1.32 0.97 0.09; Mo(s) -0.47 -1.57 0.09; Mo(s) -1.47 1.04 0.05"}, "run_times": ["a search for a fragment's poses with the learned potential PET-MAD (65 atoms): 31 s on 16 vCPUs (AMD EPYC).", "relaxations with a learned potential, and not DFT (65 atoms): 4 s on one shared H100.", "rev-vdW-DF2 relaxation of a slab, 3 runs (64 to 65 atoms): 29 to 67 s each on 16 vCPUs (AMD EPYC).", "rev-vdW-DF2 single point on a slab, with a search for lower electronic states, 4 runs (64 to 65 atoms): 16 to 275 s each on 16 vCPUs (AMD EPYC).", "r²SCAN+rVV10 single point on a slab, with a search for lower electronic states, 2 runs (64 to 65 atoms): 96 to 113 s each on 16 vCPUs (AMD EPYC).", "optB88-vdW single point on a slab, with a search for lower electronic states, 2 runs (64 to 65 atoms): 31 to 38 s each on 16 vCPUs (AMD EPYC).", "RPBE single point on a slab, with a search for lower electronic states, 2 runs (64 to 65 atoms): 24 to 27 s each on 16 vCPUs (AMD EPYC).", "rev-vdW-DF2 force constants of an adsorbate by finite differences in the DFT code (65 atoms): 66 s on 16 vCPUs (AMD EPYC)."]}